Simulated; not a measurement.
{"formula": "Ba6Os2ON6", "space_group": "R-3", "property": "magnetic moments under pressure", "method": {"name": "r²SCAN, from cells of slightly less and more volume with the shape and atoms relaxed, at 0 K", "program": "dft", "known_error": "In our tests of r²SCAN on three strongly magnetic metals, the net moment's fall with pressure was within 12% of the measured one in two of them, but three times too small in YFe₂, and in 29 crystals whose d ln m/d ln V was 1 or more, another meta-GGA found no magnetic order in half, and typically differed by a factor of two in the rest."}, "notes": ["The values leave out spin–orbit coupling.", "The remaining notes are on the crystal's structure and ground state.", "The magnetic orders were compared without spin–orbit coupling, which is strong on Os, and can change which is lowest.", "r²SCAN can give a metal moments that are too large, or that the real one lacks, and can choose the wrong order."], "caution": "The crystal's structure or ground state is in some doubt; see the notes after the results.", "structure": {"cell": {"a": 8.087, "c": 17.32}, "sites": [["Ba", "18f", 0.0146, 0.4317, 0.7482], ["Os", "6c", 0, 0, 0.2492], ["O", "3a", 0, 0, 0], ["N", "18f", 0.0061, 0.2277, 0.2486]], "relaxed_in": "r²SCAN", "starting_structure": "a calculated one from the Materials Project"}, "values": {"log_moment_slope_with_log_volume": 0.0, "hydrostatic_bulk_modulus_GPa": 58.6}, "ground_state": {"method": "r²SCAN", "program": "dft", "energy_above_hull_meV_per_atom": 0, "magnetic_order": "ferromagnetic", "kind_of_order_is_decided_in_this_method": false}, "notes_on_the_results": {"notes": ["With 2% less and more volume (steps of 0.02 in ln V), and the shape and atoms relaxed, in the same magnetic order, the pressure changes by +1.24 and −1.11 GPa, which is a bulk modulus of 58.6 GPa. Each 1% of volume changes a by 0.24% and c by 0.52%.", "The integral of the spin density's size, which is 0.25 μB per atom, changes by −0.04% when squeezed and by −0.03% when stretched, so d ln m/d ln V is 0.00. The net moment doesn't change.", "The remaining notes are on the crystal's structure and ground state.", "The magnetic order is undecided, since the lowest states are too close to rank with confidence.", "A distortion to a lower symmetry strains the crystal by up to 0.6% and shifts atoms by up to 0.04 Å, which is averaged out in the structure that is given."]}, "run_times": {"this_property": ["r²SCAN relaxation in a fixed cell, 9 runs (15 atoms, 294 k-points, spin-polarised): from 89 s (2 steps) to 3.4 min (7 steps) on 16 vCPUs (AMD EPYC), summing to 23 min."]}}